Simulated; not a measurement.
{"formula": "Ce2OBr3", "space_group": "C2/m", "property": "electric field gradients and quadrupole couplings", "method": {"name": "r²SCAN+rVV10", "program": "dft", "known_error": "In our tests on 74 crystals, none a known magnet or with a U, 83 quadrupole couplings lay typically 10% from the measured ones, but small ones can be far off, and in four salts with nearly degenerate d orbitals Fe's Mössbauer splittings were mostly 1.6 to 3 times too large."}, "notes": ["The gradients are for atoms at rest. Vzz is the tensor's principal value of largest size. A coupling is the size of eQVzz/h, for the isotope's tabulated quadrupole moment Q (Stone, IAEA, INDC(NDS)-0833, 2021). A site's number counts its element's sites in the structure's order.", "Spin–orbit coupling is left out, which can move the gradients at and beside Ce. In our tests it moved some heavy elements' by next to nothing, and Bi's in Bi₂Se₃ by over half.", "The remaining notes are on the crystal's structure and ground state.", "r²SCAN leaves the 4f electron of trivalent Ce at the Fermi level, which can make an insulator a metal. A partly filled 4f shell has several states in r²SCAN, and a calculation can end in one that is up to 0.1 eV per atom above the lowest.", "Beside the open 4f shell of trivalent Ce, Eu or Yb, the gap in r²SCAN+rVV10 usually opens at the 4f levels, and was 4 to 8 times too narrow in our tests on five oxides.", "r²SCAN+rVV10 can choose the wrong magnetic order, or give one to a crystal that really has none."], "caution": "Some of these results are doubtful; see the notes after them.", "structure": {"cell": {"a": 16.612, "b": 4.114, "c": 10.905, "beta": 118.35}, "sites": [["Ce", "4i", 0.0855, 0, 0.4504], ["Ce", "4i", 0.3697, 0, 0.2156], ["O", "4i", 0.0766, 0, 0.6615], ["Br", "4i", 0.1599, 0, 0.0124], ["Br", "4i", 0.2658, 0, 0.3791], ["Br", "4i", 0.4491, 0, 0.7771]], "relaxed_in": "r²SCAN+rVV10", "starting_structure": "a calculated one from the Alexandria database"}, "values": {"sites": {"Ce1": {"Vzz_1e21_V_per_m2": null}, "Ce2": {"Vzz_1e21_V_per_m2": null}, "O": {"Vzz_1e21_V_per_m2": 0.35, "asymmetry": 0.6, "isotope": "17O", "quadrupole_coupling_size_MHz": 0.217, "highest_NQR_line_MHz": 0.061}, "Br1": {"Vzz_1e21_V_per_m2": -4.64, "asymmetry": 0.6, "Vzz_axis": "at 66° to its shortest bond (to Ce)", "isotope": "79Br", "quadrupole_coupling_size_MHz": 34.6, "highest_NQR_line_MHz": 18.3}, "Br2": {"Vzz_1e21_V_per_m2": 6.99, "asymmetry": 0.53, "Vzz_axis": "along a", "isotope": "79Br", "quadrupole_coupling_size_MHz": 52.2, "highest_NQR_line_MHz": 27.3}, "Br3": {"Vzz_1e21_V_per_m2": 3.68, "asymmetry": 0.49, "isotope": "79Br", "quadrupole_coupling_size_MHz": 27.4, "highest_NQR_line_MHz": 14.3}}}, "ground_state": {"method": "r²SCAN+rVV10", "program": "dft", "energy_above_hull_meV_per_atom": 16, "magnetic_order": "ferrimagnetic", "kind_of_order_is_decided_in_this_method": false}, "notes_on_the_results": {"notes": ["In 10²¹ V/m², Vzz comes out as +6.87 (asymmetry 0.76) at Ce1 and +9.73 (asymmetry 0.93) at Ce2. That isn't given as a value, since the f shell may be partly filled, and this calculation can't be relied on for which of its orbitals are filled.", "By Löwdin's projections, Br1's p orbital along the axis of Vzz holds 1.84 electrons, and the two across it 1.78 each on average; Br2's p orbital along the axis of Vzz holds 1.74 electrons, and the two across it 1.80 each on average; Br3's p orbital along the axis of Vzz holds 1.76 electrons, and the two across it 1.79 each on average. These counts move charge from anions to cations, so they compare only between sites with like neighbours, and to about 0.03 electron. In our tests an imbalance of under 0.2 electron followed the gradient poorly.", "The gradients are those of the magnetic state, whose order, uneven filling of the orbitals or slight distortion can give a site a gradient or an asymmetry that the structure's symmetry forbids. Where it makes a site's atoms differ, the largest is given. Vzz runs from +6.04 to +6.87 at Ce1 and from +0.28 to +0.35 at O. An NQR line leaves out the hyperfine field of that order, which would split it.", "Where the asymmetry is near 1, Vzz's sign and axis say little.", "The remaining notes are on the crystal's structure and ground state.", "The crystal's strongest bonds, judged by their lengths, formed layers before its relaxation, and now form a three-dimensional network.", "The magnetic order is undecided, since the runs disagree on how the lowest states rank."]}, "run_times": {"this_property": ["r²SCAN+rVV10 single point with electric field gradients, 2 runs (12 atoms, 120 k-points, spin-polarised): 6.2 to 10 min each on 16 vCPUs.", "r²SCAN+rVV10 single point with electric field gradients, with its SCF unconverged (12 atoms, 120 k-points, spin-polarised): 3.1 min on 16 vCPUs (AMD EPYC).", "r²SCAN+rVV10 single point (12 atoms, 120 k-points, spin-polarised): 17 min on 16 vCPUs (Intel Xeon).", "Together these used 9.7 vCPU-hours."]}}